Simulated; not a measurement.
{"formula": "Sr3Ir4Sn4", "space_group": "I-43m", "property": "phonon-limited electrical resistivity", "method": {"name": "Harmonic phonons and their coupling to the electrons by linear response in PBEsol, with spin–orbit coupling, and then the Boltzmann equation, whose result our own script scales to the converged plasma energy", "program": "dft", "known_error": "In our tests on 16 heavy metals it gave 0.6 to 1.3 times the measured resistivities, and typically 0.85 times."}, "notes": ["The mesh of phonons stands for a supercell 14 Å wide. The electrons' smearing of 0.4 eV, with which the phonons were calculated, can hide a weak charge-density wave. For the sums over the Fermi surface, the phonons and their coupling were interpolated onto a much denser mesh.", "The wire is a square one along an edge of the cubic cell, whose walls scatter every electron diffusely. Wires in other directions may differ: in our two tests on cubic metals, they gave up to 7% more in NiAl, and about twice as much in ReO₃.", "In our tests on 19 superconductors, which were without spin–orbit coupling, λ in PBEsol missed the value inferred from experiment by a factor of 1.4 on average.", "It's in PBEsol since the DFT code's linear response in r²SCAN doesn't take spin–orbit coupling."], "caution": "Some of these results are doubtful; see the notes after them.", "values": {"resistivity_300K_microohm_cm": 140, "resistivity_rise_300K_percent_per_K": 0.35, "resistivity_77K_microohm_cm": 27, "resistivity_of_8nm_wire_along_best_of_three_axes_300K_microohm_cm": 200, "current_weighted_mean_free_path_300K_nm": 3.8, "drude_lifetime_300K_fs": 9.0, "electronic_thermal_conductivity_by_wiedemann_franz_300K_W_per_m_K": 5.3, "plasma_energy_eV": 2.0, "root_mean_square_fermi_speed_1e6_m_per_s": 0.2, "states_of_both_spins_at_fermi_level_per_eV_per_atom": 0.9, "electron_phonon_coupling_lambda": 0.64, "transport_electron_phonon_coupling": 0.63, "phonon_energy_below_which_half_of_the_transport_coupling_lies_meV": 12, "phonon_energy_below_which_half_of_the_resistivity_at_77K_lies_meV": 10}, "structure": {"cell": {"a": 8.113}, "sites": [["Sr", "6b", 0, 0.5, 0.5], ["Ir", "8c", 0.1248, 0.1248, 0.1248], ["Sn", "8c", 0.3074, 0.3074, 0.3074]], "relaxed_in": "r²SCAN", "starting_structure": "a calculated one from the Materials Project"}, "ground_state": {"method": "r²SCAN", "program": "dft", "energy_above_hull_meV_per_atom": 0, "magnetic_order": "none"}, "notes_on_the_results": {"notes": ["The values aren't for the structure given, but for the one to which it relaxes again in PBEsol without spin–orbit coupling, where its volume is 1.7% smaller.", "The density of states is averaged over much less than 0.1 eV, and a mean over that range differs from it.", "In μΩ cm, the resistivity is 1207 times the transport coupling, λ_tr, over the square of the plasma energy in eV, times 0.98 for how fully 300 K excites the phonons, and times 0.73 for the rest: the current favours the states that scatter least, and the bands change within kT of the Fermi level. The rise with temperature and the value at 77 K are by Ziman's formula, which at 77 K lay 10 to 80% above the full Boltzmann equation in our tests.", "The mean free path isn't scaled to the converged plasma energy, and its convergence with the mesh for the Fermi surface wasn't checked. With an eighth of the points on the mesh for the Fermi surface, the resistivity comes out 7% lower, and the wire's differs by 5%. The density of states on the mesh for the Fermi surface is 9% above the converged one, so λ is probably about as much too high. The figure that is given for the states at the Fermi level is the converged one, and not the mesh's. There were 2 runs, in which the phonons' mesh, the k-points and the Fermi surface's mesh stood for supercells of the following widths. At 14, 28 and 84 Å, the Fermi surface wasn't well resolved, and λ was 0.63. The run at 14, 28 and 112 Å gave this result. The phonons' own mesh wasn't refined.", "The Fermi level lies on a narrow peak, where the density of states is 69% above its mean over about 0.2 eV either way. The smeared phonons don't feel that peak, and scattering would wash it out, so λ may be too high."]}, "run_times": {"this_property": ["PBEsol single point, 2 runs (11 atoms): 8 s (32 k-points) and 14 s (7×7×7 k-mesh) on 4 vCPUs (AMD EPYC).", "PBEsol relaxation (11 atoms, 6×6×6 k-mesh, 4 steps): 15 s on 4 vCPUs (AMD EPYC).", "PBEsol+SOC DFPT electron–phonon coupling with its ground state, Boltzmann resistivity and Eliashberg equations, 2 runs (11 atoms, 4×4×4 k-mesh, 2×2×2 q-mesh): 2.7 h (16×16×16 fine k- and q-mesh) and 6.7 h (12×12×12 fine k- and q-mesh) on 60 vCPUs.", "Together these used 561 vCPU-hours."]}}